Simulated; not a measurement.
{"formula": "Al8SbAs7", "space_group": "F-43m", "property": "point defect", "of": {"defect": "As on Sb's site"}, "method": {"name": "HSE06 supercell at one k-point, with the atoms relaxed from where r²SCAN left them after a search in PBEsol, and corrected for its size, with r²SCAN's changes of energy in a larger supercell of 128 atoms", "program": "VASP 6.6.1, with our DFT code for the band gap and the permittivities, and pydefect 0.10.1 for the correction", "known_error": "This sort of defect wasn't checked systematically, but donors' levels deeper than 0.1 eV were 0.3 eV from measured ones on average, and anion vacancies' 0.5 eV; those tests had no larger supercell and no relaxation in the hybrid."}, "notes": ["An electron that might trap itself beside it wasn't sought. Only the nearest neighbours are listed, so longer bonds may be left out.", "The remaining notes are on the crystal's structure and ground state.", "The gap in r²SCAN is typically 20 to 30% too narrow, by our tests.", "With spin–orbit coupling a gap in r²SCAN is usually too narrow, so it needn't be nearer the real one than the gap without."], "values": {"host_band_gap_eV": 1.69, "stable_charges": [0], "transition_levels": []}, "structure": {"cell": {"a": 11.485}, "sites": [["Al", "16e", 0.13, 0.13, 0.13], ["Al", "16e", 0.6246, 0.6246, 0.6246], ["Sb", "4a", 0, 0, 0], ["As", "4b", 0.5, 0.5, 0.5], ["As", "24g", 0.5004, 0.25, 0.25]], "relaxed_in": "r²SCAN", "starting_structure": "an ordered model of a disordered alloy, made by putting other elements into a structure from the Materials Project or the Crystallography Open Database and relaxing it with the learned potential PET-OMat"}, "ground_state": {"method": "r²SCAN", "program": "our DFT code", "energy_above_hull_meV_per_atom": 20, "magnetic_order": "none"}, "notes_on_the_results": {"notes": ["Charges from +2 to −2 were calculated, in a supercell of 64 atoms whose images lie 11.5 Å apart. There, at one mean-value k-point, away from Γ, VASP relaxed 13 defect structures with PBEsol, and then, with r²SCAN, the best at each charge that the defect held. A relaxation stops, often at its first step in the second functional, once it is predicted to gain under 4 meV more in the first or 8 meV in the second, and that gain is counted. One that runs out of steps may have up to 50 meV left. The size correction (after Kumagai and Oba) uses a static permittivity of 10.5.", "VASP then relaxed the perfect cell and one of the defect's structures in HSE06, on the same lattice. The perfect cell's atoms moved by up to 0.01 Å, which gained 0.01 eV, and the defect's structures were given the same moves beforehand. The valence-band top is the perfect cell's highest level, moved by r²SCAN's step from its k-point to the true top. The gap of 1.69 eV is HSE06's by our DFT code on r²SCAN's structure, plus the 0.04 eV by which relaxing widened it at the cell's k-point. These values leave out spin–orbit coupling, which narrows the ground state's gap by 0.12 eV.", "With r²SCAN, VASP also relaxed the states that are stable or nearly so in a larger supercell, of 128 atoms whose images lie 16.2 Å apart, and corrected them likewise. That changed their energies by 0.00 eV at 0. HSE06 wasn't run in that cell, and its energies at those charges are given the same changes.", "The defect is neutral at every Fermi level, with no level found in the gap. No positive state was found to be stable in the gap. No negative state was found to be stable in the gap.", "Counting from the valence-band top, the study from r²SCAN's energies, in HSE06's gap of 1.65 eV on r²SCAN's structure, has no level in the gap.", "At a charge of 0, it has 4 Al at 2.44 Å, where Sb had 4 Al at 2.58 Å.", "The defect's own relaxation in HSE06 gained 0.00 eV at 0."]}, "run_times": {"this_property": ["Our DFT code, r²SCAN single point (16 atoms, 3×3×3 k-mesh): 7 s on 4 vCPUs (AMD EPYC).", "Our DFT code, HSE06 single point (16 atoms, 4×4×4 k-mesh): 30 s on 16 vCPUs (AMD EPYC).", "Our DFT code, r²SCAN single point with band energies (16 atoms, 4×4×4 k-mesh, bands at 4 k-points): 11 s on 4 vCPUs (AMD EPYC).", "Our DFT code, r²SCAN DFPT Γ-point phonons, permittivity and Born charges with their ground state (16 atoms, 4×4×4 k-mesh, 4×4×4 k-mesh for the density and further k-points of its own for the field's response): 36 s on 16 vCPUs (AMD EPYC).", "pydefect, finite-size charge corrections, 12 runs: 2 to 3 s each on 4 vCPUs, summing to 26 s.", "Its runs, timed or not, include those on the perfect crystal, and the semilocal search for the defect's structures."]}}